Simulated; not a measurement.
{"formula": "Mn3Fe(PO4)6", "space_group": "R3", "property": "magnetic ground state among collinear orders", "method": {"name": "r²SCAN+U (U = 1.7 eV on Mn and 2.5 eV on Fe)", "program": "dft", "known_error": "On oxides and halides with a U in our tests, it told rightly whether a magnet has a net moment or is an antiferromagnet in 158 of 184, missed measured ordered moments by 0.3 μB on average, and gave an order to 10 of 11 that really have none. Its competing phases and elements may have used any of our builds. Put on one zero, their energies agreed within 0.13 meV per atom in nine of ten, but about one magnetic run in fifty ended in another state."}, "notes": ["The moments are spins alone, and a site's is that within a sphere whose radius is about 0.4 of its atom's shortest bond.", "A label such as Mn1 counts that element's sites, in the structure's order.", "The polarisation is averaged over about 0.1 eV."], "caution": "Some of these results are doubtful; see the notes after them.", "structure": {"cell": {"a": 8.092, "c": 21.516}, "sites": [["Mn", "3a", 0, 0, 0], ["Mn", "3a", 0, 0, 0.2114], ["Mn", "3a", 0, 0, 0.4919], ["Fe", "3a", 0, 0, 0.7055], ["P", "9b", 0.0016, 0.7171, 0.6018], ["P", "9b", 0.0029, 0.2842, 0.1015], ["O", "9b", -0.0018, 0.1915, 0.1641], ["O", "9b", 0.0081, 0.8114, 0.54], ["O", "9b", 0.0297, 0.1969, 0.4393], ["O", "9b", 0.0881, 0.2166, 0.0501], ["O", "9b", 0.0941, 0.226, 0.7555], ["O", "9b", 0.1658, 0.6973, 0.9311], ["O", "9b", 0.2012, 0.7562, 0.3203], ["O", "9b", 0.2031, 0.7588, 0.6165]], "relaxed_in": "r²SCAN+U (U = 1.7 eV on Mn and 2.5 eV on Fe)", "starting_structure": "a calculated one from the Alexandria database"}, "values": {"magnetic_order": "ferromagnetic", "kind_of_order_is_decided_in_this_method": false, "net_moment_μB_per_formula_unit": 11.0, "magnetisation_T": 0.32, "site_moments_μB": {"Mn1": 2.63, "Mn2": 2.56, "Mn3": 2.56, "Fe": 3.56, "O1": -0.06, "O2": -0.04, "O3": -0.07, "O4": -0.06, "O6": -0.13, "O7": -0.1, "O8": -0.05}, "spin_polarisation_at_fermi_level_percent": 97, "whole_band_gap_of_the_insulating_spin_eV": 2.49, "list_of_orders": [{"order": "parallel spins", "energy_meV_per_magnetic_atom": 0}, {"order": "spins opposed in none of the Mn1–Mn2 pairs at 4.55 Å, all of the Fe–Mn3 pairs at 4.60 Å and none of the Fe–Mn1 pairs at 4.75 Å", "energy_meV_per_magnetic_atom": 3.9}, {"order": "spins opposed in all of the Mn1–Mn2 pairs at 4.55 Å, all of the Fe–Mn3 pairs at 4.60 Å and all of the Fe–Mn1 pairs at 4.75 Å", "energy_meV_per_magnetic_atom": 4.1}, {"order": "Fe opposed to Mn (spins opposed in none of the Mn1–Mn2 pairs at 4.55 Å, all of the Fe–Mn3 pairs at 4.60 Å and all of the Fe–Mn1 pairs at 4.75 Å)", "energy_meV_per_magnetic_atom": 19.4}]}, "ground_state": {"method": "r²SCAN+U", "program": "dft", "energy_above_hull_meV_per_atom": 103}, "notes_on_the_results": {"notes": ["By their coarse meshes of k-points, the list's energies can be several meV off.", "The magnetic order is undecided, since the lowest states are too close to rank with confidence. One of them has a net moment of 1.0 μB per formula unit, and the values are for another.", "This is the lowest state found from 45 collinear starts. The list's distances and energies, per Mn or Fe atom, are from rougher runs with fewer k-points, on the structure relaxed from parallel spins. With the two compared states relaxed and with the full k-points, the best other state (spins opposed in all of the Mn1–Mn2 pairs at 4.55 Å, all of Fe–Mn3 at 4.60 Å and all of Fe–Mn1 at 4.75 Å) lies 1.7 meV per Mn or Fe atom higher. The list leaves out further states, from +9.4 up.", "The Mn ions lie on a symmetry axis and, by a rough count from the net moment, may have their d level partly filled. Uniform strains that split it led to no clearly lower state, but no run started from a Jahn–Teller distortion that alternates from ion to ion. So r²SCAN+U could have missed a gap that needs such a distortion, or an order of the orbitals or charges.", "The electrons with a U may settle in several states, and this is the lowest that a search found in this cell.", "The ground state's Fermi level lies less than 0.1 eV below a gap of about 0.4 eV, with 1 hole between them for every 34 atoms. It is a half-metal, with its gap in the minority spin.", "The crystal comes out as a metal with its U, which suits insulators: a U favours moments, and an order of charges or orbitals that would open a gap can be missed."]}}